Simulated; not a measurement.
{"material": "Ca2Cu6P5", "space_group": "I4/mmm (139)", "method": "Plane-wave PAW DFT in our DFT code, on a perfect, fully ordered crystal, which may really be disordered, or stable only at another pressure or temperature. The main method, r²SCAN, relaxed it at 0 K within its space group, and searched its primitive cell for a lower electronic or magnetic state. Its Fermi surface is in r²SCAN, PBEsol, LAK (the meta-GGA of Lebeda, Aschebrock and Kümmel) and HSE06, all from that structure and any moments, with no further search. Spin–orbit coupling is left out unless it's named. The interpolated bands were cut into sheets at a row of energies, for a thermal mean at 295 K, and Chambers's formula was summed over the electrons' semiclassical orbits on them, without magnetic breakdown. Except in any section on phonons, the scattering isn't calculated. Every state is assumed to have either the same mean free path λ or the same relaxation time, whose size then cancels from the weak-field Hall coefficient. In PBEsol the sheets are the program's coarser ones, since the run with the usual ones failed. The Hall tensors for assumed scattering in PBEsol, at 295 K, and any bands' parts of them, come instead from further runs, in which our own code summed the weak-field limit of Chambers's formula over the sheets' triangles, with no orbits. Those sheets were cut at the usual accuracy, though in PBEsol without the program's optional refinement.", "definitions": "The Hall tensor R is that of E = (R B) × J, and is negative for electrons. Its mean is a third of its trace. The Hall density is 1/|eR|, from that mean, and counts the carriers only for a single round pocket. ρλ is the resistivity times an equal path, and its mean is that of the mean conductivity. The Hall mobility is the size of the mean R over the mean resistivity, so in an anisotropic metal it mixes directions. It's left out where the anisotropy is extreme, or puts it above the mobility for every choice of axes. The ballistic conductance is per area of the named plane. x lies along a, y in the plane of a and b, and z at right angles to both.", "tests": "Our tests, as shares of a Hall tensor's largest component (or of 0.5e-10 m³/C, if that is more), for assumed scattering: in the main method, finer meshes and sheets moved about 4,000 metals' tensors at 0 K by a median 0.3%, about one in 100 by over 10%, and the worst by 56%. Our own sum over the triangles stands in for the orbits where the usual sheets failed, where ρλ differs over tenfold between directions, or where the tensors at 0 and 295 K lie very far apart. In PBEsol, VASP with BoltzTraP2 repeated 131 cells of up to 8 atoms within a median 2.5% for equal paths and 5% for equal times, though a tenth were over about 20% off, and the worst 73%. The finer settings moved the mean transverse magnetoresistance at 100 T nm by a median 0.3% of itself and up to 20%, where it's over 0.001%. HSE06's k-mesh is twice as coarse as the others', and neither it nor the phonons' meshes were tested.", "lab_check": "Our Hall coefficients missed their lab check, which was fixed beforehand for equal paths. In 15 nonmagnetic compounds at room temperature, two of them silicides and none an aluminide, the main method's differed from the measured ones by a median 59%, with one sign wrong, and 5 of 14 elements' signs were wrong too. For equal times the compounds' differed by 57%, with no sign wrong. With the phonons' own scattering they differed by 39%, with no sign wrong, in the 14 that gave a value. Most of the measurements are of films or were read off figures, and three doubtful ones were left out. Other studies of three of our worst misses, which we looked for only afterwards, differ from those used by up to tenfold and lie nearer to ours, so these figures may overstate our errors up to twofold.", "doubts": ["Some of these results are doubtful; see the notes after them."], "with_the_phonons'_scattering": "Its phonons weren't calculated, so its stability is unchecked too.", "Hall_coefficient_at_295_K_for_assumed_scattering_1e-10_m3_C": {"r²SCAN": {"equal_mean_free_paths": {"field along a": 12.6, "field along c": 0.12, "mean": 8.42}, "equal_relaxation_times": {"field along a": 5.67, "field along c": 1.37, "mean": 4.23}}, "PBEsol": {"equal_mean_free_paths": {"field along a": 9.07, "field along c": -1.63, "mean": 5.5}, "equal_relaxation_times": {"field along a": 5.37, "field along c": -1.65, "mean": 3.03}}, "LAK": {"equal_mean_free_paths": {"field along a": 15.8, "field along c": 7.37, "mean": 13.0}, "equal_relaxation_times": {"field along a": 5.85, "field along c": 3.95, "mean": 5.22}}, "HSE06": {"equal_mean_free_paths": {"field along a": 17.2, "field along c": 7.95, "mean": 14.1}, "equal_relaxation_times": {"field along a": 7.01, "field along c": 4.29, "mean": 6.1}}}, "its_mean_for_equal_paths": {"sign": "All 4 methods with a value have it positive, though they share that assumption.", "range_across_methods_1e-10_m3_C": 8.6, "as_percent_of_their_mean_size": 84.0}, "from_that_mean": {"r²SCAN": {"sign": "as of holes", "Hall_density_1e22_per_cm3": 0.741, "Hall_density_per_atom": 0.111, "Hall_mobility_for_each_nm_of_path_cm2_V_s": 2.72}, "PBEsol": {"sign": "as of holes", "Hall_density_1e22_per_cm3": 1.13, "Hall_density_per_atom": 0.17, "Hall_mobility_for_each_nm_of_path_cm2_V_s": 1.98}, "LAK": {"sign": "as of holes", "Hall_density_1e22_per_cm3": 0.479, "Hall_density_per_atom": 0.0717, "Hall_mobility_for_each_nm_of_path_cm2_V_s": 3.81}, "HSE06": {"sign": "as of holes", "Hall_density_1e22_per_cm3": 0.441, "Hall_density_per_atom": 0.0661, "Hall_mobility_for_each_nm_of_path_cm2_V_s": 4.06}}, "by_band_in_r²SCAN_for_equal_paths": {"about": "The bands near the Fermi level, upwards in energy, but for those with next to no part. Two that a screw axis sticks together on a face of the zone count as one.", "bands": [{"percent_of_the_conductivity": 0.1, "part_of_the_mean_Hall_coefficient_1e-10_m3_C": 0.145}, {"percent_of_the_conductivity": 7.6, "part_of_the_mean_Hall_coefficient_1e-10_m3_C": 8.0}, {"percent_of_the_conductivity": 41.1, "part_of_the_mean_Hall_coefficient_1e-10_m3_C": 1.19}, {"percent_of_the_conductivity": 51.3, "part_of_the_mean_Hall_coefficient_1e-10_m3_C": -0.913}]}, "magnetoresistance": {"about": "The rise of the resistivity in a field, in % and to no finer than 0.001, for equal paths. It depends only on the field times the path. A mean is over fields and currents along x, y and z. These values have no lab check.", "transverse_mean": {"r²SCAN": {"100 T nm": 3.8, "1000 T nm": 81.0}, "PBEsol": {"100 T nm": 3.6, "1000 T nm": 80.0}, "LAK": {"100 T nm": 3.4, "1000 T nm": 81.0}, "HSE06": {"100 T nm": 3.2, "1000 T nm": 78.0}}, "longitudinal_mean": {"r²SCAN": {"100 T nm": 0.95, "1000 T nm": 18.0}, "PBEsol": {"100 T nm": 0.87, "1000 T nm": 17.0}, "LAK": {"100 T nm": 0.87, "1000 T nm": 18.0}, "HSE06": {"100 T nm": 0.84, "1000 T nm": 18.0}}, "in_r²SCAN_at_100_T_nm": {"field along x": {"current along x": 0.54, "current along y": 2.2, "current along z": 7.5}, "field along y": {"current along x": 2.2, "current along y": 0.54, "current along z": 7.5}, "field along z": {"current along x": 1.7, "current along y": 1.7, "current along z": 1.8}}}, "Fermi_surface": {"r²SCAN": {"rho_lambda_1e-16_ohm_m2": {"along a": 26.1, "along c": 49.5, "mean": 31.0}, "mean_speed_1e5_m_s": 6.0, "ballistic_conductance_1e15_S_m2": {"(001)": 0.166, "(100)": 0.268, "(110)": 0.266, "(101)": 0.267, "(111)": 0.266}}, "PBEsol": {"rho_lambda_1e-16_ohm_m2": {"along a": 23.9, "along c": 41.3, "mean": 27.8}, "mean_speed_1e5_m_s": 6.03, "ballistic_conductance_1e15_S_m2": {"(001)": 0.191, "(100)": 0.293, "(110)": 0.295, "(101)": 0.293, "(111)": 0.295}}, "LAK": {"rho_lambda_1e-16_ohm_m2": {"along a": 28.7, "along c": 55.1, "mean": 34.1}, "mean_speed_1e5_m_s": 5.95, "ballistic_conductance_1e15_S_m2": {"(001)": 0.152, "(100)": 0.246, "(110)": 0.241, "(101)": 0.245, "(111)": 0.24}}, "HSE06": {"rho_lambda_1e-16_ohm_m2": {"along a": 29.0, "along c": 58.6, "mean": 34.8}, "mean_speed_1e5_m_s": 7.06, "ballistic_conductance_1e15_S_m2": {"(001)": 0.145, "(100)": 0.241, "(110)": 0.237, "(101)": 0.241, "(111)": 0.237}}}, "at_0_K": {"Hall_coefficient_1e-10_m3_C": {"r²SCAN": {"equal_mean_free_paths": {"field along a": 11.3, "field along c": -0.704, "mean": 7.3}, "equal_relaxation_times": {"field along a": 4.89, "field along c": 1.59, "mean": 3.79}}}, "largest_change_of_a_component_with_finer_meshes_and_sheets_in_r²SCAN": {"equal_mean_free_paths": {"1e-10_m3_C": 0.045, "percent_of_the_largest_component": 0.4}, "equal_relaxation_times": {"1e-10_m3_C": 0.018, "percent_of_the_largest_component": 0.4}}}, "copper_calculated_likewise": {"Hall_coefficient_at_295_K_1e-10_m3_C": {"with_the_phonons'_scattering": {"r²SCAN": -0.399, "PBEsol": -0.389, "RPBE": -0.477}, "equal_mean_free_paths": {"r²SCAN": -0.357, "PBEsol": -0.358, "LAK": -0.35, "HSE06": -0.375}, "equal_relaxation_times": {"r²SCAN": -0.452, "PBEsol": -0.453, "LAK": -0.444, "HSE06": -0.472}}, "transverse_magnetoresistance_at_100_T_nm_percent": {"r²SCAN": 0.027, "PBEsol": 0.027, "LAK": 0.027, "HSE06": 0.028}}, "structure_in_r²SCAN": {"conventional_cell": {"lengths_A": [3.9861, 3.9861, 24.4839], "angles_deg": [90.0, 90.0, 90.0]}, "primitive_vectors_A": [[-1.993, 1.993, 12.242], [1.993, -1.993, 12.242], [1.993, 1.993, -12.242]], "fractional_sites": [["Ca", 0.149, 0.149, 0.0], ["Ca", 0.851, 0.851, 0.0], ["Cu", 0.75, 0.25, 0.5], ["Cu", 0.25, 0.75, 0.5], ["Cu", 0.5536, 0.0536, 0.5], ["Cu", 0.0536, 0.5536, 0.5], ["Cu", 0.4464, 0.9464, 0.5], ["Cu", 0.9464, 0.4464, 0.5], ["P", 0.0, 0.0, 0.0], ["P", 0.3023, 0.3023, 0.0], ["P", 0.6977, 0.6977, 0.0], ["P", 0.3945, 0.3945, 0.0], ["P", 0.6055, 0.6055, 0.0]]}, "notes_on_the_results": {"doubts": ["In HSE06 the program warned of a possible lower state, with a gap or unpaired spins, though true metals can get that warning too. None was searched for."]}, "run_times": ["relaxation of the crystal in our DFT code, with no result as it ran out of memory: 758 s on 32 vCPUs (AMD EPYC).", "relaxation of the crystal in our DFT code, with no result as it ran out of memory: 1,022 s on 60 vCPUs (Intel Xeon).", "r²SCAN relaxation of the crystal, with a search for lower electronic states, in our DFT code (13 atoms): 189 s on 32 vCPUs (Intel Xeon).", "r²SCAN Fermi sheets at 295 K, with their orbits in a magnetic field, in our DFT code (13 atoms): 461 s on 16 vCPUs (AMD EPYC).", "r²SCAN Fermi sheets at 0 K, with their orbits in a magnetic field, in our DFT code, 2 runs (13 atoms): 57 to 255 s each on 16 vCPUs (AMD EPYC, Intel Xeon).", "PBEsol Fermi sheets at 295 K, with their orbits in a magnetic field, in our DFT code, in which at least one calculation stopped for want of memory: 171 s on 16 vCPUs (AMD EPYC).", "PBEsol Fermi sheets at 295 K, with their orbits in a magnetic field, in our DFT code (13 atoms): 55 s on 16 vCPUs (AMD EPYC).", "LAK Fermi sheets at 295 K, with their orbits in a magnetic field, in our DFT code (13 atoms): 210 s on 16 vCPUs (AMD EPYC).", "HSE06 Fermi sheets at 295 K, with their orbits in a magnetic field, in our DFT code (13 atoms): 974 s on 16 vCPUs (Intel Xeon).", "PBEsol Fermi sheets at 295 K, for the sum over their triangles, in our DFT code (13 atoms): 108 s on 16 vCPUs (Intel Xeon)."]}